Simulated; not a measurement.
{"material": "amorphous Lu₂O₃ on Ga₂AsSb", "family": "amorphous insulators on silicon, germanium and other cubic channels", "design": {"channel": "Ga2AsSb", "host": "Lu", "guest": null, "share": 0.5, "nitrogen": 0}, "what": "one periodic stack of partly crystallised Lu₂O₃ and Ga₂AsSb(001), with two interfaces", "formula": "Ga48Lu56As20O96Sb20", "method": "A stack is periodic, with two abrupt interfaces on Ga₂AsSb(001), and has no native oxide, interlayer, hydrogen or fixed charge. Both of the channel's faces end in Ga. The insulator has just enough extra anions to take the electrons of the faces' cut bonds. The channel is an unstrained, ordered cell of eight atoms, and not a random alloy. The insulator was melted and quenched between the faces by the learned potential PET-MAD, with every mass set to 25 u, under restraints that keep the channel whole, its back bonds free of anions, the anions apart and the film unpolarised. Then r²SCAN relaxed it for up to about eight steps at one k-point, with the channel's inner planes held, and lined up the two sides by the potentials at their atoms. The insulator's edges are medians over 6 cells of the glass alone, which PET-MAD quenched and r²SCAN relaxed. They are from PBE0 with 1/ε∞ of exact exchange, in one snapshot of PET-MAD's zero-point and 300 K vibrations. The channel's edges are HSE06's at r²SCAN's lattice, with the valence edge raised as spin–orbit coupling raises r²SCAN's. The code is our DFT code, but for the channel's lattice and spin–orbit shift and the glass's ε∞, which are VASP's.", "check_against_measurements": {"summary": "This method failed its check, against internal photoemission from one group on 12 channels and photoemission from seven groups on silicon. Between channels, a change in the insulator's conduction edge over the channel's valence edge was 0.68 eV off (root mean square), where 0.5 was allowed and predicting no change gives 0.70. A change of insulator was 0.69 eV off for electrons, against 0.64, and 0.87 for holes, against 0.92. Without silica, both were about twice as far off as predicting no change. Against internal photoemission, the conduction edges of insulators other than silica lay 0.5 eV too low on silicon, on average, and 0.5 eV too high on germanium. Barriers for holes were 0.7 eV too high on average, and Al₂O₃'s and HfO₂'s on silicon 0.9 to 2.3 eV too high. Nine of the alloy channels weren't compared, SiGe among them. The channel's gap, which the barrier for electrons subtracts, is unchecked, as are the density, the permittivity and the bonds.", "properties": {}}, "caveats": ["The potential feels no long-range field, and it sets where the ions near the interface end up, and so the interface's dipole. Melting eight pairs again in r²SCAN moved their mean barriers by up to 0.7 eV, and the standard errors leave that out.", "A stack has a gap if r²SCAN gives it over 0.3 eV at its one k-point. The others are averaged in, and the mean is unsound if they are the majority.", "By our own rule, a cell is partly crystallised if its cations' strongest Bragg peak is over half a perfect crystal's. Glassy ones have 0.15 to 0.4 of it, and some lie between.", "The hybrid's gaps of these glasses can miss those of real films by about 2 eV either way. Silica's is 9.9 eV against a measured 8.9 (Afanas'ev and Stesmans, 2000)."], "this_stack": {"electron_barrier_ev": 2.841, "hole_barrier_ev": 2.249, "r2scan_gap_at_one_k_point_ev": 0.188}, "mean_of_all_stacks": {"electron_barrier_ev": 2.14, "hole_barrier_ev": 2.95, "percent_with_a_gap": 90.0}, "partly_crystallised": true, "strongest_bragg_peak_of_the_cations": 0.703, "mean_atom_of_the_channel_faces": {"bonds_to_insulator_anions": 1.812, "bonds_to_insulator_cations": 0.0, "bonds_along_the_face": 0.125, "share_with_under_four_bonds": 0.125}, "largest_force_left_ev_angstrom": 0.278, "quench_ps": 14.4, "structure_from_learned_potential": {"lattice_angstrom": [[11.814, 0.0, 0.0], [0.0, 11.814, 0.0], [0.0, 0.0, 31.541]], "sites_fractional": [["Ga", 0.9883, 0.9584, 0.4629], ["Ga", 0.2237, 0.2939, 0.4689], ["Ga", 0.0556, 0.548, 0.4632], ["Ga", 0.1975, 0.706, 0.4691], ["Ga", 0.5397, 0.0149, 0.4762], ["Ga", 0.7237, 0.2539, 0.4634], ["Ga", 0.4614, 0.4627, 0.4632], ["Ga", 0.7797, 0.768, 0.464], ["As", 0.1205, 0.3906, 0.415], ["Sb", 0.3616, 0.1182, 0.4327], ["As", 0.1225, 0.8579, 0.4187], ["Sb", 0.3717, 0.6322, 0.4233], ["As", 0.6085, 0.3701, 0.4168], ["Sb", 0.878, 0.1276, 0.4242], ["As", 0.6345, 0.8823, 0.4227], ["Sb", 0.8784, 0.6169, 0.4185], ["Ga", 0.0079, 0.2487, 0.3747], ["Ga", 0.2409, 0.9976, 0.3776], ["Ga", 0.0055, 0.7448, 0.3719], ["Ga", 0.2479, 0.5079, 0.3728], ["Ga", 0.4939, 0.2349, 0.3763], ["Ga", 0.7459, 0.0064, 0.3749], ["Ga", 0.5134, 0.7536, 0.377], ["Ga", 0.7336, 0.4957, 0.3742], ["As", 0.125, 0.125, 0.3277], ["Sb", 0.375, 0.375, 0.3277], ["As", 0.125, 0.625, 0.3277], ["Sb", 0.375, 0.875, 0.3277], ["As", 0.625, 0.125, 0.3277], ["Sb", 0.875, 0.375, 0.3277], ["As", 0.625, 0.625, 0.3277], ["Sb", 0.875, 0.875, 0.3277], ["Ga", 0.0087, 0.0, 0.2809], ["Ga", 0.2413, 0.25, 0.2809], ["Ga", 0.0087, 0.5, 0.2809], ["Ga", 0.2413, 0.75, 0.2809], ["Ga", 0.5087, 0.0, 0.2809], ["Ga", 0.7413, 0.25, 0.2809], ["Ga", 0.5087, 0.5, 0.2809], ["Ga", 0.7413, 0.75, 0.2809], ["As", 0.125, 0.375, 0.2341], ["Sb", 0.375, 0.125, 0.2341], ["As", 0.125, 0.875, 0.2341], ["Sb", 0.375, 0.625, 0.2341], ["As", 0.625, 0.375, 0.2341], ["Sb", 0.875, 0.125, 0.2341], ["As", 0.625, 0.875, 0.2341], ["Sb", 0.875, 0.625, 0.2341], ["Ga", 0.0087, 0.25, 0.1873], ["Ga", 0.2413, 0.0, 0.1873], ["Ga", 0.0087, 0.75, 0.1873], ["Ga", 0.2413, 0.5, 0.1873], ["Ga", 0.5087, 0.25, 0.1873], ["Ga", 0.7413, 0.0, 0.1873], ["Ga", 0.5087, 0.75, 0.1873], ["Ga", 0.7413, 0.5, 0.1873], ["As", 0.125, 0.125, 0.1405], ["Sb", 0.375, 0.375, 0.1405], ["As", 0.125, 0.625, 0.1405], ["Sb", 0.375, 0.875, 0.1405], ["As", 0.625, 0.125, 0.1405], ["Sb", 0.875, 0.375, 0.1405], ["As", 0.625, 0.625, 0.1405], ["Sb", 0.875, 0.875, 0.1405], ["Ga", 0.0096, 0.9978, 0.0908], ["Ga", 0.2423, 0.248, 0.0933], ["Ga", 0.0022, 0.5064, 0.095], ["Ga", 0.2438, 0.7486, 0.0937], ["Ga", 0.5007, 0.0094, 0.0915], ["Ga", 0.7452, 0.2456, 0.0922], ["Ga", 0.5144, 0.4968, 0.092], ["Ga", 0.7349, 0.7555, 0.0916], ["As", 0.1111, 0.3693, 0.05], ["Sb", 0.3797, 0.1448, 0.04], ["As", 0.1361, 0.8723, 0.0439], ["Sb", 0.3786, 0.6267, 0.0439], ["As", 0.6431, 0.3841, 0.0447], ["Sb", 0.8647, 0.1107, 0.0417], ["As", 0.6081, 0.8778, 0.0441], ["Sb", 0.8788, 0.6345, 0.0448], ["Ga", 0.9682, 0.2758, 0.0028], ["Ga", 0.2614, 0.9935, 0.9971], ["Ga", 0.042, 0.7227, 0.9984], ["Ga", 0.2075, 0.5186, 0.0137], ["Ga", 0.55, 0.2549, 0.9949], ["Ga", 0.7067, 0.0028, 0.9921], ["Ga", 0.4603, 0.7911, 0.9949], ["Ga", 0.7765, 0.4969, 0.9929], ["O", 0.0432, 0.0153, 0.8799], ["Lu", 0.8591, 0.1427, 0.8288], ["Lu", 0.4383, 0.692, 0.7535], ["O", 0.001, 0.8861, 0.5955], ["O", 0.7223, 0.3346, 0.8914], ["O", 0.8168, 0.1676, 0.6978], ["Lu", 0.6159, 0.9781, 0.815], ["Lu", 0.3906, 0.9914, 0.9069], ["O", 0.0227, 0.2909, 0.695], ["O", 0.7204, 0.4986, 0.8373], ["O", 0.8397, 0.6538, 0.6713], ["O", 0.7443, 0.0054, 0.5734], ["O", 0.5605, 0.8059, 0.7801], ["Lu", 0.6203, 0.1388, 0.7213], ["Lu", 0.3913, 0.3328, 0.9046], ["Lu", 0.8977, 0.6599, 0.9048], ["Lu", 0.9282, 0.5003, 0.6385], ["Lu", 0.9319, 0.0021, 0.5532], ["Lu", 0.8937, 0.3164, 0.9108], ["O", 0.2051, 0.4762, 0.8335], ["O", 0.4739, 0.0208, 0.6065], ["O", 0.0143, 0.2241, 0.9512], ["O", 0.2571, 0.4989, 0.6596], ["O", 0.9983, 0.5103, 0.5151], ["Lu", 0.9249, 0.8048, 0.6467], ["Lu", 0.4016, 0.3547, 0.7149], ["O", 0.7851, 0.9067, 0.6713], ["Lu", 0.3594, 0.1668, 0.789], ["Lu", 0.6421, 0.3426, 0.6357], ["O", 0.628, 0.1291, 0.9709], ["O", 0.8691, 0.3792, 0.9765], ["O", 0.8227, 0.2994, 0.7984], ["O", 0.3601, 0.3544, 0.486], ["O", 0.5596, 0.9587, 0.6946], ["Lu", 0.9576, 0.3393, 0.5409], ["O", 0.3507, 0.6644, 0.8138], ["O", 0.103, 0.8413, 0.8037], ["Lu", 0.1305, 0.1654, 0.9072], ["O", 0.9507, 0.8401, 0.7349], ["Lu", 0.6356, 0.1814, 0.9019], ["O", 0.6004, 0.5408, 0.6043], ["Lu", 0.7239, 0.1853, 0.5535], ["Lu", 0.6243, 0.4859, 0.8978], ["O", 0.8225, 0.5053, 0.7539], ["O", 0.6559, 0.3173, 0.7397], ["Lu", 0.6367, 0.9906, 0.6337], ["O", 0.3257, 0.7025, 0.6183], ["O", 0.0388, 0.6328, 0.5999], ["Lu", 0.9361, 0.6427, 0.7358], ["O", 0.3064, 0.4823, 0.5746], ["O", 0.1079, 0.8126, 0.6684], ["O", 0.2434, 0.737, 0.5225], ["Lu", 0.872, 0.9566, 0.9004], ["O", 0.6352, 0.1383, 0.491], ["O", 0.7796, 0.7336, 0.7698], ["Lu", 0.1651, 0.1507, 0.7102], ["Lu", 0.1562, 0.662, 0.8123], ["O", 0.9925, 0.7795, 0.9486], ["O", 0.0324, 0.048, 0.6811], ["Lu", 0.1801, 0.1124, 0.5456], ["Lu", 0.4254, 0.532, 0.6301], ["O", 0.1273, 0.5945, 0.9735], ["Lu", 0.1401, 0.0118, 0.8204], ["O", 0.5248, 0.9153, 0.5217], ["O", 0.1859, 0.686, 0.883], ["Lu", 0.6318, 0.7915, 0.9093], ["Lu", 0.1314, 0.3171, 0.8178], ["O", 0.0682, 0.01, 0.508], ["O", 0.7399, 0.6877, 0.5133], ["O", 0.8212, 0.1331, 0.8984], ["O", 0.1258, 0.2714, 0.5135], ["O", 0.7233, 0.0041, 0.7564], ["O", 0.598, 0.6856, 0.6968], ["O", 0.0272, 0.4064, 0.7731], ["O", 0.518, 0.4902, 0.5154], ["O", 0.3795, 0.911, 0.9723], ["Lu", 0.1662, 0.507, 0.9034], ["O", 0.7732, 0.3456, 0.5081], ["Lu", 0.8953, 0.4693, 0.8174], ["O", 0.7653, 0.7348, 0.8674], ["O", 0.9699, 0.6372, 0.8072], ["O", 0.7471, 0.5739, 0.9417], ["O", 0.2514, 0.2793, 0.6742], ["O", 0.5996, 0.1698, 0.6525], ["Lu", 0.6611, 0.6601, 0.815], ["O", 0.6536, 0.1576, 0.8319], ["O", 0.8922, 0.1697, 0.5333], ["O", 0.9691, 0.8071, 0.8732], ["Lu", 0.6377, 0.3349, 0.8093], ["O", 0.2715, 0.9142, 0.8674], ["O", 0.998, 0.2557, 0.858], ["O", 0.2232, 0.2737, 0.759], ["O", 0.7813, 0.4231, 0.6731], ["O", 0.8019, 0.2619, 0.6074], ["O", 0.3208, 0.7989, 0.7184], ["Lu", 0.8555, 0.3291, 0.7307], ["O", 0.4484, 0.3199, 0.7816], ["Lu", 0.8891, 0.0175, 0.7246], ["O", 0.5238, 0.4553, 0.683], ["O", 0.1342, 0.679, 0.7442], ["Lu", 0.3877, 0.4801, 0.8089], ["Lu", 0.9115, 0.6508, 0.5514], ["Lu", 0.2061, 0.6653, 0.6804], ["Lu", 0.2139, 0.3593, 0.6155], ["Lu", 0.6861, 0.8443, 0.5486], ["O", 0.5841, 0.816, 0.6022], ["O", 0.2343, 0.0249, 0.758], ["Lu", 0.4092, 0.8788, 0.5761], ["O", 0.987, 0.0715, 0.7823], ["O", 0.0299, 0.3582, 0.6058], ["O", 0.8349, 0.5108, 0.5779], ["O", 0.8069, 0.7579, 0.5922], ["O", 0.5454, 0.9232, 0.8776], ["Lu", 0.68, 0.8371, 0.7258], ["O", 0.872, 0.8763, 0.4951], ["Lu", 0.1254, 0.8532, 0.9025], ["O", 0.9688, 0.4946, 0.8872], ["O", 0.5487, 0.5505, 0.7754], ["O", 0.0424, 0.5466, 0.6892], ["O", 0.4367, 0.3455, 0.6234], ["Lu", 0.1438, 0.42, 0.7197], ["Lu", 0.1401, 0.9635, 0.629], ["O", 0.2995, 0.2247, 0.5786], ["Lu", 0.6776, 0.4795, 0.5431], ["O", 0.3496, 0.5209, 0.9054], ["O", 0.6033, 0.3211, 0.5669], ["O", 0.4302, 0.1695, 0.7119], ["O", 0.2746, 0.0389, 0.6702], ["O", 0.5348, 0.3385, 0.9452], ["O", 0.5018, 0.3948, 0.8565], ["Lu", 0.9072, 0.8182, 0.8098], ["O", 0.4859, 0.7341, 0.9421], ["O", 0.4441, 0.1581, 0.8951], ["Lu", 0.4, 0.1609, 0.6387], ["O", 0.3174, 0.5031, 0.7438], ["Lu", 0.1335, 0.8602, 0.7359], ["O", 0.8055, 0.9596, 0.8382], ["Lu", 0.6616, 0.5147, 0.7202], ["Lu", 0.3788, 0.6857, 0.8845], ["Lu", 0.9449, 0.2019, 0.6422], ["O", 0.2112, 0.0296, 0.9431], ["Lu", 0.6804, 0.6815, 0.6338], ["O", 0.7384, 0.9128, 0.9451], ["Lu", 0.2099, 0.6366, 0.5741], ["Lu", 0.425, 0.3521, 0.5523], ["O", 0.4812, 0.0412, 0.777], ["O", 0.2552, 0.9677, 0.5765], ["Lu", 0.3924, 0.9732, 0.7191], ["O", 0.2284, 0.166, 0.839], ["O", 0.0564, 0.1101, 0.5947], ["O", 0.21, 0.3296, 0.9085], ["O", 0.5534, 0.6481, 0.8704]]}, "structure_after_r2scan": {"lattice_angstrom": [[11.814, 0.0, 0.0], [0.0, 11.814, 0.0], [0.0, 0.0, 31.541]], "sites_fractional": [["Ga", 0.989, 0.962, 0.4656], ["Ga", 0.2149, 0.3142, 0.4751], ["Ga", 0.0539, 0.5483, 0.4635], ["Ga", 0.1905, 0.7061, 0.4697], ["Ga", 0.5484, 0.0142, 0.4791], ["Ga", 0.7245, 0.2575, 0.4659], ["Ga", 0.4625, 0.46, 0.4645], ["Ga", 0.7837, 0.7676, 0.4678], ["As", 0.1184, 0.389, 0.4143], ["Sb", 0.3713, 0.115, 0.4324], ["As", 0.1208, 0.8608, 0.4196], ["Sb", 0.3716, 0.6331, 0.4259], ["As", 0.6084, 0.3696, 0.4174], ["Sb", 0.8767, 0.1285, 0.4263], ["As", 0.6375, 0.8795, 0.4231], ["Sb", 0.8751, 0.6182, 0.4181], ["Ga", 0.0058, 0.2451, 0.3753], ["Ga", 0.2409, 0.9991, 0.3789], ["Ga", 0.0061, 0.7453, 0.3726], ["Ga", 0.2494, 0.5101, 0.374], ["Ga", 0.4954, 0.2344, 0.3767], ["Ga", 0.7468, 0.0075, 0.3761], ["Ga", 0.5124, 0.752, 0.3781], ["Ga", 0.7319, 0.4949, 0.3748], ["As", 0.125, 0.125, 0.3277], ["Sb", 0.375, 0.375, 0.3277], ["As", 0.125, 0.625, 0.3277], ["Sb", 0.375, 0.875, 0.3277], ["As", 0.625, 0.125, 0.3277], ["Sb", 0.875, 0.375, 0.3277], ["As", 0.625, 0.625, 0.3277], ["Sb", 0.875, 0.875, 0.3277], ["Ga", 0.0087, 0.0, 0.2809], ["Ga", 0.2413, 0.25, 0.2809], ["Ga", 0.0087, 0.5, 0.2809], ["Ga", 0.2413, 0.75, 0.2809], ["Ga", 0.5087, 0.0, 0.2809], ["Ga", 0.7413, 0.25, 0.2809], ["Ga", 0.5087, 0.5, 0.2809], ["Ga", 0.7413, 0.75, 0.2809], ["As", 0.125, 0.375, 0.2341], ["Sb", 0.375, 0.125, 0.2341], ["As", 0.125, 0.875, 0.2341], ["Sb", 0.375, 0.625, 0.2341], ["As", 0.625, 0.375, 0.2341], ["Sb", 0.875, 0.125, 0.2341], ["As", 0.625, 0.875, 0.2341], ["Sb", 0.875, 0.625, 0.2341], ["Ga", 0.0087, 0.25, 0.1873], ["Ga", 0.2413, 0.0, 0.1873], ["Ga", 0.0087, 0.75, 0.1873], ["Ga", 0.2413, 0.5, 0.1873], ["Ga", 0.5087, 0.25, 0.1873], ["Ga", 0.7413, 0.0, 0.1873], ["Ga", 0.5087, 0.75, 0.1873], ["Ga", 0.7413, 0.5, 0.1873], ["As", 0.125, 0.125, 0.1405], ["Sb", 0.375, 0.375, 0.1405], ["As", 0.125, 0.625, 0.1405], ["Sb", 0.375, 0.875, 0.1405], ["As", 0.625, 0.125, 0.1405], ["Sb", 0.875, 0.375, 0.1405], ["As", 0.625, 0.625, 0.1405], ["Sb", 0.875, 0.875, 0.1405], ["Ga", 0.0093, 0.9977, 0.0915], ["Ga", 0.241, 0.2499, 0.0945], ["Ga", 0.0016, 0.5076, 0.0953], ["Ga", 0.2445, 0.747, 0.0944], ["Ga", 0.4996, 0.0117, 0.0919], ["Ga", 0.7446, 0.246, 0.0928], ["Ga", 0.5153, 0.4969, 0.0925], ["Ga", 0.7359, 0.7557, 0.0926], ["As", 0.1125, 0.3706, 0.0516], ["Sb", 0.3778, 0.1498, 0.0419], ["As", 0.1345, 0.8709, 0.0463], ["Sb", 0.3822, 0.6276, 0.0449], ["As", 0.6447, 0.3854, 0.0462], ["Sb", 0.8664, 0.1127, 0.0431], ["As", 0.6131, 0.8805, 0.0473], ["Sb", 0.8784, 0.6359, 0.0462], ["Ga", 0.9705, 0.2779, 0.0049], ["Ga", 0.2581, 0.9953, 0.002], ["Ga", 0.0412, 0.7228, 0.0004], ["Ga", 0.2132, 0.5175, 0.0151], ["Ga", 0.5476, 0.2577, 0.9972], ["Ga", 0.7086, 0.0066, 0.9948], ["Ga", 0.4656, 0.7972, 0.0], ["Ga", 0.7784, 0.4985, 0.994], ["O", 0.046, 0.0179, 0.8829], ["Lu", 0.8427, 0.1485, 0.8305], ["Lu", 0.438, 0.703, 0.7577], ["O", 0.9994, 0.89, 0.5987], ["O", 0.7175, 0.3379, 0.8987], ["O", 0.8054, 0.1692, 0.7008], ["Lu", 0.6089, 0.9831, 0.8184], ["Lu", 0.4019, 0.9868, 0.9175], ["O", 0.013, 0.289, 0.7008], ["O", 0.7097, 0.4987, 0.8405], ["O", 0.8372, 0.6554, 0.6763], ["O", 0.7488, 0.0093, 0.5764], ["O", 0.5582, 0.8124, 0.7857], ["Lu", 0.6149, 0.1437, 0.7245], ["Lu", 0.3854, 0.3408, 0.9087], ["Lu", 0.9005, 0.6625, 0.9048], ["Lu", 0.9283, 0.503, 0.6427], ["Lu", 0.9347, 0.0084, 0.5561], ["Lu", 0.8917, 0.3139, 0.9134], ["O", 0.2058, 0.4838, 0.8375], ["O", 0.4775, 0.0264, 0.609], ["O", 0.0165, 0.223, 0.9541], ["O", 0.253, 0.5303, 0.6492], ["O", 0.0026, 0.5122, 0.5158], ["Lu", 0.9275, 0.8017, 0.6488], ["Lu", 0.4055, 0.3624, 0.7153], ["O", 0.7839, 0.9051, 0.675], ["Lu", 0.3508, 0.1699, 0.7915], ["Lu", 0.6425, 0.3457, 0.6388], ["O", 0.6249, 0.1301, 0.9745], ["O", 0.8726, 0.3812, 0.9795], ["O", 0.8086, 0.3048, 0.8007], ["O", 0.3613, 0.3498, 0.4868], ["O", 0.5566, 0.9644, 0.6979], ["Lu", 0.9533, 0.3492, 0.5462], ["O", 0.345, 0.6683, 0.8164], ["O", 0.1064, 0.8539, 0.8109], ["Lu", 0.1355, 0.1601, 0.9109], ["O", 0.948, 0.8453, 0.7411], ["Lu", 0.6292, 0.1827, 0.9048], ["O", 0.6085, 0.5515, 0.6057], ["Lu", 0.7255, 0.1899, 0.5563], ["Lu", 0.6202, 0.4896, 0.9017], ["O", 0.8195, 0.5075, 0.7573], ["O", 0.6425, 0.3243, 0.7411], ["Lu", 0.6387, 0.9971, 0.6373], ["O", 0.3562, 0.7188, 0.6097], ["O", 0.0342, 0.6364, 0.6059], ["Lu", 0.9304, 0.6469, 0.7404], ["O", 0.3116, 0.4853, 0.5727], ["O", 0.1103, 0.8099, 0.6724], ["O", 0.2088, 0.7291, 0.5251], ["Lu", 0.8706, 0.9628, 0.9032], ["O", 0.637, 0.1404, 0.4932], ["O", 0.7734, 0.7351, 0.7731], ["Lu", 0.164, 0.1559, 0.7113], ["Lu", 0.1494, 0.6644, 0.8176], ["O", 0.9989, 0.7807, 0.9505], ["O", 0.0303, 0.0496, 0.684], ["Lu", 0.1826, 0.1162, 0.5496], ["Lu", 0.4315, 0.5441, 0.6288], ["O", 0.123, 0.5919, 0.9782], ["Lu", 0.1118, 0.0325, 0.8182], ["O", 0.533, 0.9143, 0.5234], ["O", 0.1689, 0.6817, 0.8865], ["Lu", 0.6334, 0.7967, 0.9124], ["Lu", 0.1304, 0.3214, 0.8267], ["O", 0.0698, 0.0158, 0.5098], ["O", 0.7435, 0.6861, 0.5161], ["O", 0.8141, 0.136, 0.9014], ["O", 0.1258, 0.2809, 0.5194], ["O", 0.7179, 0.0098, 0.7605], ["O", 0.5932, 0.6951, 0.7013], ["O", 0.0231, 0.4073, 0.7815], ["O", 0.521, 0.4892, 0.5158], ["O", 0.3919, 0.9273, 0.9845], ["Lu", 0.1601, 0.5103, 0.9087], ["O", 0.7721, 0.3496, 0.5101], ["Lu", 0.8873, 0.4704, 0.8212], ["O", 0.7625, 0.7343, 0.8699], ["O", 0.9614, 0.6415, 0.814], ["O", 0.7455, 0.5784, 0.9445], ["O", 0.2438, 0.3028, 0.6803], ["O", 0.5925, 0.1761, 0.6563], ["Lu", 0.6553, 0.6629, 0.8192], ["O", 0.6422, 0.1654, 0.835], ["O", 0.8946, 0.1775, 0.5373], ["O", 0.9624, 0.8153, 0.8763], ["Lu", 0.6244, 0.3423, 0.8106], ["O", 0.303, 0.8693, 0.8857], ["O", 0.9902, 0.2486, 0.8598], ["O", 0.206, 0.2677, 0.7659], ["O", 0.7791, 0.4264, 0.6765], ["O", 0.7991, 0.2592, 0.6122], ["O", 0.3156, 0.803, 0.7234], ["Lu", 0.8464, 0.3296, 0.7332], ["O", 0.4374, 0.3252, 0.7841], ["Lu", 0.8825, 0.0195, 0.7255], ["O", 0.5232, 0.4706, 0.684], ["O", 0.1218, 0.6842, 0.751], ["Lu", 0.3793, 0.4858, 0.8098], ["Lu", 0.9203, 0.6506, 0.5543], ["Lu", 0.1995, 0.6588, 0.6905], ["Lu", 0.2167, 0.3689, 0.6179], ["Lu", 0.6943, 0.8465, 0.5522], ["O", 0.5923, 0.8281, 0.6063], ["O", 0.2246, 0.0292, 0.7597], ["Lu", 0.4149, 0.8808, 0.5793], ["O", 0.9662, 0.0771, 0.7842], ["O", 0.0301, 0.3597, 0.6115], ["O", 0.8471, 0.5019, 0.578], ["O", 0.8096, 0.7521, 0.5953], ["O", 0.5596, 0.9429, 0.8848], ["Lu", 0.6771, 0.8424, 0.7297], ["O", 0.8734, 0.8776, 0.4975], ["Lu", 0.126, 0.8551, 0.9037], ["O", 0.9636, 0.4897, 0.8903], ["O", 0.542, 0.5543, 0.7778], ["O", 0.0425, 0.5452, 0.6949], ["O", 0.4331, 0.3529, 0.6271], ["Lu", 0.1332, 0.4133, 0.7279], ["Lu", 0.1418, 0.9625, 0.6317], ["O", 0.302, 0.2278, 0.5817], ["Lu", 0.6806, 0.4882, 0.545], ["O", 0.3383, 0.5268, 0.9177], ["O", 0.6055, 0.3277, 0.5705], ["O", 0.4207, 0.1749, 0.7149], ["O", 0.2736, 0.0469, 0.6713], ["O", 0.5292, 0.3477, 0.9499], ["O", 0.4904, 0.4044, 0.86], ["Lu", 0.8987, 0.8233, 0.8133], ["O", 0.4837, 0.7526, 0.9455], ["O", 0.4359, 0.162, 0.9047], ["Lu", 0.4023, 0.1639, 0.6402], ["O", 0.3035, 0.5053, 0.742], ["Lu", 0.1307, 0.8644, 0.7407], ["O", 0.7976, 0.9631, 0.8419], ["Lu", 0.6599, 0.525, 0.7226], ["Lu", 0.3709, 0.6938, 0.8889], ["Lu", 0.946, 0.205, 0.6449], ["O", 0.2118, 0.0223, 0.947], ["Lu", 0.679, 0.6916, 0.6383], ["O", 0.7443, 0.912, 0.9502], ["Lu", 0.2142, 0.6396, 0.5813], ["Lu", 0.4272, 0.3533, 0.5546], ["O", 0.4735, 0.044, 0.7797], ["O", 0.2572, 0.9694, 0.5791], ["Lu", 0.3882, 0.9787, 0.7211], ["O", 0.2253, 0.1593, 0.8435], ["O", 0.0594, 0.1113, 0.5982], ["O", 0.202, 0.3303, 0.9058], ["O", 0.5475, 0.656, 0.8751]]}, "definitions": "The barrier for holes is the channel's valence edge less the insulator's, and that for electrons is the insulator's conduction edge less the channel's. By our own rule, the glass's valence edge passes over one filled level for every 20 anions, which in oxides usually puts it 0.2 to 0.7 eV under the highest, and with nitrogen can put it further. Its conduction edge passes over up to as many empty levels that are spread over fewer than ten atoms.", "run_times": ["r²SCAN and HSE06 on the channel's crystal in our DFT code (8 atoms): 91 s on 16 vCPUs (AMD EPYC).", "melt, quench and vibrations of the glass with PET-MAD, 6 runs (100 atoms): 776 to 1,995 s each on 4 vCPUs (AMD EPYC, Intel Xeon).", "r²SCAN relaxation of the glass in our DFT code, 6 runs (100 atoms): 135 to 831 s each on 16 vCPUs (AMD EPYC).", "levels of the glass in our DFT code, once with HSE06 and twice with dielectric-dependent PBE0, 6 runs (100 atoms): 531 to 915 s each on 16 vCPUs (AMD EPYC, Intel Xeon).", "melt and quench of the insulator on the channel with PET-MAD, 10 runs (240 atoms): 574 to 1,626 s each on 16 vCPUs (AMD EPYC, Intel Xeon).", "r²SCAN relaxation of the stack in our DFT code, 10 runs (240 atoms): 296 to 1,118 s each on 16 vCPUs (AMD EPYC, Intel Xeon)."]}